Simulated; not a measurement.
{"formula": "MoCo8", "space_group": "I4/mmm", "property": "optical response and colour of a metal", "method": {"name": "r²SCAN", "program": "dft", "known_error": "In our tests on 21 metals, its reflectance near 633 nm missed the measured one by 4 percentage points in the median, but by 19 to 28 in copper, TiN and AuAl₂, and in an earlier test by 38 in VN."}, "notes": ["The spectrum is that of independent particles, without local fields or spin–orbit coupling. The free electrons' damping isn't calculated, but taken as 0.1 eV. The transitions between bands are smeared by 0.1 eV, and their lifetimes, which would smooth peaks and dips, are left out.", "A reflectance is a flat surface's at normal incidence, and the colour is that of its mirror reflection in daylight. They and ε are means over polarisations. The film is free-standing and has that mean ε, and the sunlight is AM1.5G. The sphere is far smaller than the wavelength, and a value for a range is a mean over photon energy. The dip is the lowest clear local minimum from 390 to 750 nm, and its place is only rough.", "These are the figures of the magnetic order that is given, and can change much with that order. The plasma energy and colour can be far off if the moments are false.", "The lowest plasmon is taken as the first energy at which ε₁ rises through zero with an ε₂ under 2, or under 5 if that zero is sharp. The strongest peak of energy loss can lie far higher. Over 8 eV ε₁ often grazes zero, so the plasmon can be many eV wide, and another zero could have counted. Its energy hasn't been tested against measurement.", "The remaining notes are on the crystal's structure and ground state.", "r²SCAN puts the magnetic metals Cr, Fe and Co too low in energy beside many of their compounds, so one that has been made can seem unstable, most of all where that element is among its competing phases.", "r²SCAN can give a metal moments that are too large, or that the real one lacks, and can choose the wrong order."], "values": {"unscreened_plasma_energy_of_free_electrons_eV": 4.38, "least_unscreened_plasma_energy_over_polarisations_eV": 3.92, "polarisation_of_plasmon_and_onset": "along c", "lowest_plasmon_eV": 12.44, "interband_onset_eV": null, "reflectance_percent": {"450 nm": 61, "550 nm": 62, "633 nm": 63, "650 nm": 63}, "permittivity_at_633_nm": {"ε1": -3.5, "ε2": 34}, "dip_in_reflectance": {"wavelength_nm": 520, "reflectance_percent": 60}, "interband_ε2": {"0.5 eV": 83, "0.75 eV": 61, "1 eV": 43, "1.25 eV": 39, "1.5 eV": 41, "2 eV": 33, "3 eV": 23, "5 eV": 5.8}, "plasmonic_quality_−ε1/ε2_at_633_nm": 0.1, "colour_CIELAB": {"L*": 83, "a*": 1, "b*": 1, "C*": 2}, "sunlight_absorbed_by_an_opaque_piece_percent": 35, "daylight_through_a_10_nm_film_percent": 14, "width_of_hyperbolic_range_eV": 0.0, "absorption_of_a_small_sphere_in_water_um2_per_um3": {"400 to 700 nm": 9.8, "700 to 1350 nm": 3.5}, "mean_interband_ε2_from_800_to_2500_nm": 51}, "structure": {"cell": {"a": 7.566, "c": 3.562}, "sites": [["Mo", "2a", 0, 0, 0], ["Co", "8h", 0.3289, 0.3289, 0], ["Co", "8i", 0.3388, 0, 0]], "relaxed_in": "r²SCAN", "starting_structure": "a calculated one from the Alexandria database"}, "ground_state": {"method": "r²SCAN", "program": "dft", "energy_above_hull_meV_per_atom": 143, "magnetic_order": "ferromagnetic"}, "notes_on_the_results": {"notes": ["The free electrons' plasma energy is 4.38 eV (3.9 across c and 5.2 along c). The plasmon is given for light polarised along c, where the crystal conducts best. With the transitions between bands, the lowest plasmon lies at 12.44 eV, where that polarisation's ε₁ rises through zero and ε₂, with the free electrons' part, is 1.9.", "For light polarised along c, the ε₂ of the transitions between bands is already over 1 at 0.3 eV, the lowest energy that is looked at, so no onset is given. A clear window, in which it stays under 1 just above the plasmon, is looked for only where the plasmon lies under 5 eV.", "At 633 nm, depending on the polarisation, it reflects 65% across c and 60% along c, a contrast of 5 points.", "The absorption of a small sphere of it in water has no strong, clear peak between 0.5 and 5 eV, but rises to 80 μm² per μm³ by 5 eV. The sphere's plasmon needs ε₁ near −3.5 and a small ε₂.", "From 1.08 eV to 1.47 eV, ε₁ is negative for one polarisation and positive for another, and that is the widest of several such stretches. But to count as hyperbolic it has to be larger in size than ε₂ in both, and no such range is 0.05 eV wide. Within that stretch it comes nearest at 1.26 eV, where ε is 3.7 + 43i across c and −3.0 + 35i along c."]}, "run_times": {"this_property": ["r²SCAN single point with independent-particle optics (9 atoms, 1,029 k-points, 163 bands, k·p interpolation between the k-points, spin-polarised): 8.1 min on 4 vCPUs (Intel Xeon)."]}}